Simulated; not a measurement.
{"formula": "Ca2SnO4", "space_group": "Imma", "property": "phonon spectrum", "method": {"name": "harmonic phonons by finite displacements in r²SCAN", "program": "The DFT code for the forces and phonopy 4.13 for the interpolation, with our own scripts for the force constants and sums", "known_error": "In our tests of r²SCAN on insulators without moments, the highest optical frequency at Γ, without any longitudinal shift, was typically 1.3% from the measured one (91 crystals) and the entropy at 298 K 1.2% (62), with nine in ten within about 6 and 4%, but one soft polar mode was 30% too low."}, "notes": ["The force constants are from frozen waves at 5 distinct wavevectors, on a superlattice that is at least 12 Å across.", "The LO–TO splitting is from Born charges and ε∞ found by perturbation theory with r²SCAN.", "The optical frequencies at Γ are without the shift of the longitudinal modes.", "The sums over the modes are given whether or not the crystal survives to each temperature, and leave out anharmonicity and thermal expansion.", "An instability between the calculated wavevectors could be missed, as could a weak one to a uniform strain.", "The Debye temperature is that of a Debye spectrum with the same mean frequency, and can lie far from the usual one, which rests on the sound waves.", "The dispersion's lines are in the reciprocal axes of the conventional cell, and run from Γ up to the wave that doubles the primitive cell. A point with * is interpolated, which is least sure for the lowest branches, and can make a real mode imaginary. At ζ = 0 the longitudinal modes have their shift for that direction.", "Wavevectors q are in the reciprocal axes of the conventional cell.", "The values leave out spin–orbit coupling.", "The remaining notes are on the crystal's structure and ground state.", "The gap in r²SCAN is typically 20 to 30% too narrow, by our tests."], "structure": {"cell": {"a": 6.474, "b": 6.645, "c": 9.523}, "sites": [["Ca", "4a", 0, 0, 0], ["Ca", "4e", 0, 0.25, 0.6114], ["Sn", "4c", 0.25, 0.25, 0.25], ["O", "8h", 0, 0.0373, 0.2486], ["O", "8i", 0.24, 0.25, 0.0364]], "relaxed_in": "r²SCAN", "starting_structure": "a guess, made by putting other elements into another crystal's structure, and relaxing or resizing it with learned potentials"}, "values": {"has_imaginary_modes": false, "highest_frequency_cm-1": 679, "optical_frequencies_at_gamma_cm-1": [115, 128, 131, 156, 161, 177, 194, 209, 212, 216, 223, 287, 294, 304, 304, 324, 331, 333, 338, 343, 350, 352, 358, 361, 386, 389, 414, 433, 437, 439, 445, 452, 469, 500, 509, 543, 571, 585, 610], "highest_longitudinal_frequency_at_gamma_cm-1": 679, "frequencies_at_zone_boundary_cm-1": {"q = (0, 1/2, 1/2)": [62, 67, 117, 123, 133, 147, 157, 171, 175, 183, 214, 224, 237, 260, 267, 281, 284, 311, 311, 318, 327, 334, 338, 346, 362, 368, 369, 401, 415, 433, 434, 447, 452, 454, 482, 492, 518, 519, 544, 566, 622, 628], "q = (0, 0, 1)": [72, 84, 106, 133, 144, 154, 165, 168, 205, 210, 212, 227, 228, 232, 233, 260, 287, 289, 296, 310, 333, 334, 342, 355, 361, 374, 383, 418, 428, 428, 433, 452, 452, 458, 471, 496, 539, 543, 545, 564, 590, 649], "q = (1/2, 0, 1/2)": [76, 84, 99, 109, 113, 156, 158, 173, 194, 196, 198, 230, 231, 244, 252, 273, 291, 294, 311, 324, 327, 339, 352, 358, 376, 380, 383, 405, 408, 425, 432, 433, 437, 454, 484, 492, 514, 522, 577, 588, 600, 621], "q = (1/2, 1/2, 0)": [92, 92, 112, 112, 166, 166, 182, 182, 184, 184, 197, 197, 230, 230, 274, 274, 287, 287, 312, 312, 339, 339, 344, 344, 369, 369, 394, 394, 423, 423, 440, 440, 469, 469, 491, 491, 515, 515, 578, 578, 599, 599]}, "dispersion_cm-1": {"(ζ, 0, 0)": {"ζ = 0": [0, 0, 0, 115, 130, 131, 156, 161, 177, 194, 209, 212, 216, 223, 287, 294, 304, 304, 324, 333, 334, 343, 350, 352, 358, 361, 386, 389, 404, 433, 437, 439, 445, 452, 469, 500, 509, 521, 571, 585, 608, 610], "ζ = 1/2*": [60, 88, 112, 118, 129, 158, 159, 167, 176, 182, 201, 225, 232, 254, 262, 279, 282, 285, 317, 323, 329, 342, 352, 352, 365, 374, 393, 398, 412, 426, 428, 435, 453, 457, 473, 509, 513, 531, 572, 589, 598, 608], "ζ = 1": [72, 84, 106, 133, 144, 154, 165, 168, 205, 210, 212, 227, 228, 232, 233, 260, 287, 289, 296, 310, 333, 334, 342, 355, 361, 374, 383, 418, 428, 428, 433, 452, 452, 458, 471, 496, 539, 543, 545, 564, 590, 649]}, "(0, ζ, 0)": {"ζ = 0": [0, 0, 0, 115, 128, 131, 156, 175, 177, 194, 209, 212, 216, 223, 294, 301, 304, 304, 324, 331, 333, 338, 343, 350, 352, 358, 386, 389, 398, 414, 433, 439, 445, 452, 469, 500, 509, 543, 571, 585, 589, 610], "ζ = 1/2*": [60, 91, 119, 122, 143, 152, 159, 160, 163, 195, 206, 207, 237, 263, 270, 292, 294, 295, 311, 322, 323, 330, 338, 354, 361, 364, 374, 413, 414, 424, 433, 441, 449, 455, 481, 491, 514, 543, 567, 571, 586, 626], "ζ = 1": [72, 84, 106, 133, 144, 154, 165, 168, 205, 210, 212, 227, 228, 232, 233, 260, 287, 289, 296, 310, 333, 334, 342, 355, 361, 374, 383, 418, 428, 428, 433, 452, 452, 458, 471, 496, 539, 543, 545, 564, 590, 649]}, "(0, 0, ζ)": {"ζ = 0": [0, 0, 0, 115, 128, 131, 156, 161, 180, 194, 209, 212, 216, 227, 287, 294, 304, 308, 324, 331, 333, 338, 343, 350, 352, 361, 378, 389, 414, 421, 433, 437, 445, 452, 459, 469, 509, 530, 543, 571, 610, 679], "ζ = 1/2*": [59, 61, 106, 114, 130, 131, 167, 168, 180, 198, 198, 202, 212, 261, 268, 283, 297, 298, 310, 312, 335, 343, 348, 358, 361, 361, 367, 404, 418, 432, 439, 440, 443, 454, 469, 488, 515, 531, 542, 569, 607, 665], "ζ = 1": [72, 84, 106, 133, 144, 154, 165, 168, 205, 210, 212, 227, 228, 232, 233, 260, 287, 289, 296, 310, 333, 334, 342, 355, 361, 374, 383, 418, 428, 428, 433, 452, 452, 458, 471, 496, 539, 543, 545, 564, 590, 649]}}, "density_of_states": {"bin_width_cm-1": 40, "percent_of_modes": [0, 2, 6, 7, 10, 6, 7, 8, 12, 7, 11, 7, 6, 3, 5, 3, 0]}, "mean_frequency_cm-1": 331, "mean_frequency_by_element_cm-1": {"Ca": 241, "Sn": 199, "O": 410}, "debye_temperature_of_the_mean_frequency_K": 636, "widest_gap_cm-1": 0, "zero_point_energy_meV_per_atom": 61.6, "vibrational_free_energy_meV_per_atom": {"50 K": 61, "100 K": 60, "200 K": 52, "298 K": 36, "600 K": -51, "1000 K": -222}, "vibrational_entropy_J_per_K_mol_atoms": {"50 K": 1.0, "100 K": 4.1, "200 K": 12.1, "298 K": 19.3, "600 K": 34.7, "1000 K": 46.9}, "isochoric_heat_capacity_J_per_K_mol_atoms": {"50 K": 2.3, "100 K": 7.5, "200 K": 15.8, "298 K": 19.8, "600 K": 23.5, "1000 K": 24.4}, "isochoric_specific_heat_at_298_K_J_per_g_K": 0.528, "mean_on_site_force_constant_N_per_m": {"Ca": 161, "Sn": 382, "O": 173}, "rms_displacement_along_one_axis_at_298_K_Å": {"Ca": 0.081, "Sn": 0.066, "O": 0.082}, "rms_displacement_along_one_axis_at_0_K_Å": {"Ca": 0.046, "Sn": 0.031, "O": 0.055}, "rms_displacement_by_axis_at_298_K_Å": {"Ca": {"a": 0.08, "b": 0.084, "c": 0.08}, "Sn": {"a": 0.061, "b": 0.072, "c": 0.064}, "O": {"a": 0.08, "b": 0.087, "c": 0.08}}}, "measured": ["Measured on Ca2SnO4 (Pbam): standard entropy 128.3 J/(mol K) (298 K).", "Measured on Ca2SnO4 (Pbam): standard entropy 18.33 J/(K·mol of atoms) (298 K)."], "ground_state": {"method": "r²SCAN", "program": "dft", "energy_above_hull_meV_per_atom": 77, "magnetic_order": "none"}, "notes_on_the_results": {"notes": ["The zone's boundary is listed only where a wave doubles the cell. The softest mode there has 59% of its kinetic energy on Sn, 22% on O and 19% on Ca, and moves the atoms mostly along a.", "The spectrum has no gap wider than 6 cm⁻¹.", "The remaining notes are on the crystal's structure and ground state.", "The crystal lies 77 meV per atom above another structure of this formula, a measured one (COD 1529022) in space group Pbam."]}, "run_times": {"this_property": ["r²SCAN single point (14 atoms, 128 k-points): 16 s on 4 vCPUs (AMD EPYC).", "r²SCAN single point, 64 runs: from 8 s (14 atoms, 128 k-points) to 25 s (28 atoms, 64 k-points) on 16 vCPUs (AMD EPYC), summing to 17 min.", "r²SCAN DFPT permittivity and Born charges with their ground state (14 atoms, 48 k-points, further k-points of its own for the field's response): 9 s on 16 vCPUs (AMD EPYC).", "phonopy, phonon spectrum and thermal properties from given force constants (14 atoms): 10 s on 4 vCPUs (Intel Xeon).", "phonopy, phonon density of states from given force constants (14 atoms): 5 s on 4 vCPUs (Intel Xeon).", "phonopy, phonon dispersion from given force constants (14 atoms): 2 s on 4 vCPUs (Intel Xeon).", "Together these used 4.7 vCPU-hours."]}}